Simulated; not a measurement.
{"formula": "Sc3Fe4P4", "space_group": "Immm", "property": "magnetic moments under pressure", "method": {"name": "r²SCAN, from cells of slightly less and more volume with the shape and atoms relaxed, at 0 K", "program": "dft", "known_error": "In our tests of r²SCAN on three strongly magnetic metals, the net moment's fall with pressure was within 12% of the measured one in two of them, but three times too small in YFe₂, and in 29 crystals whose d ln m/d ln V was 1 or more, another meta-GGA found no magnetic order in half, and typically differed by a factor of two in the rest."}, "notes": ["The remaining notes are on the crystal's structure and ground state.", "r²SCAN puts the magnetic metals Cr, Fe and Co too low in energy beside many of their compounds, so one that has been made can seem unstable, most of all where that element is among its competing phases.", "r²SCAN can give a metal moments that are too large, or that the real one lacks, and can choose the wrong order."], "caution": "The crystal's structure or ground state is in some doubt; see the notes after the results.", "structure": {"cell": {"a": 3.539, "b": 6.92, "c": 12.552}, "sites": [["Sc", "2a", 0, 0, 0], ["Sc", "4j", 0.5, 0, 0.3847], ["Fe", "8l", 0, 0.3006, 0.3209], ["P", "4h", 0, 0.2143, 0.5], ["P", "4i", 0, 0, 0.2243]], "relaxed_in": "r²SCAN", "starting_structure": "a calculated one from the Open Quantum Materials Database"}, "values": {"log_moment_slope_with_log_volume": 1.97, "hydrostatic_bulk_modulus_GPa": 95.6}, "ground_state": {"method": "r²SCAN", "program": "dft", "energy_above_hull_meV_per_atom": 73, "magnetic_order": "antiferromagnetic"}, "notes_on_the_results": {"notes": ["With 2% less and more volume (steps of 0.02 in ln V), and the shape and atoms relaxed, in the same magnetic order, the pressure changes by +1.73 and −2.10 GPa, which is a bulk modulus of 95.6 GPa. Each 1% of volume changes a by −0.08%, b by 0.80% and c by 0.28%.", "The integral of the spin density's size, which is 0.93 μB per atom, changes by −4.17% when squeezed and by +3.71% when stretched, so d ln m/d ln V is 1.97.", "The remaining notes are on the crystal's structure and ground state.", "Against the structure on which the magnetic orders were first compared, the lowest one's relaxation strains the crystal by up to 1.3%."]}, "run_times": {"this_property": ["r²SCAN relaxation in a fixed cell, 8 runs (11 atoms, 648 k-points, spin-polarised): from 26 s (2 steps) to 71 s (4 steps) on 16 vCPUs (Intel Xeon), summing to 6.9 min."]}}